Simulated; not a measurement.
{"formula": "Ca2Rh5GeSi2", "space_group": "P4/mbm", "property": "optical response and colour of a metal", "method": {"name": "r²SCAN", "program": "dft", "known_error": "In our tests on 21 metals, its reflectance near 633 nm missed the measured one by 4 percentage points in the median, but by 19 to 28 in copper, TiN and AuAl₂, and in an earlier test by 38 in VN."}, "notes": ["The spectrum is that of independent particles, without local fields or spin–orbit coupling. The free electrons' damping isn't calculated, but taken as 0.1 eV. The transitions between bands are smeared by 0.1 eV, and their lifetimes, which would smooth peaks and dips, are left out.", "A reflectance is a flat surface's at normal incidence, and the colour is that of its mirror reflection in daylight. They and ε are means over polarisations. The film is free-standing and has that mean ε, and the sunlight is AM1.5G. The sphere is far smaller than the wavelength, and a value for a range is a mean over photon energy.", "The lowest plasmon is taken as the first energy at which ε₁ rises through zero with an ε₂ under 2, or under 5 if that zero is sharp. The strongest peak of energy loss can lie far higher. Over 8 eV ε₁ often grazes zero, so the plasmon can be many eV wide, and another zero could have counted. Its energy hasn't been tested against measurement."], "structure": {"cell": {"a": 9.76, "c": 3.317}, "sites": [["Ca", "4g", 0.1735, 0.6735, 0], ["Rh", "2c", 0, 0.5, 0.5], ["Rh", "8j", 0.0687, 0.2084, 0.5], ["Ge", "2a", 0, 0, 0], ["Si", "4g", 0.374, 0.874, 0]], "relaxed_in": "r²SCAN", "starting_structure": "a calculated one from the Alexandria database"}, "values": {"unscreened_plasma_energy_of_free_electrons_eV": 2.95, "least_unscreened_plasma_energy_over_polarisations_eV": 2.05, "polarisation_of_plasmon_and_onset": "along c", "lowest_plasmon_eV": 13.22, "interband_onset_eV": null, "reflectance_percent": {"450 nm": 45, "550 nm": 52, "633 nm": 54, "650 nm": 55}, "permittivity_at_633_nm": {"ε1": -0.22, "ε2": 20}, "interband_ε2": {"0.5 eV": 32, "0.75 eV": 24, "1 eV": 37, "1.25 eV": 25, "1.5 eV": 25, "2 eV": 19, "3 eV": 11, "5 eV": 8.8}, "plasmonic_quality_−ε1/ε2_at_633_nm": 0.01, "colour_CIELAB": {"L*": 77, "a*": 0, "b*": 6, "C*": 6}, "sunlight_absorbed_by_an_opaque_piece_percent": 46, "daylight_through_a_10_nm_film_percent": 27, "width_of_hyperbolic_range_eV": 0.0, "absorption_of_a_small_sphere_in_water_um2_per_um3": {"400 to 700 nm": 18, "700 to 1350 nm": 4.7}, "mean_interband_ε2_from_800_to_2500_nm": 28}, "ground_state": {"method": "r²SCAN", "program": "dft", "energy_above_hull_meV_per_atom": 79, "magnetic_order": "none"}, "notes_on_the_results": {"notes": ["The free electrons' plasma energy is 2.95 eV (2.1 across c and 4.2 along c). The plasmon is given for light polarised along c, where the crystal conducts best. That polarisation's ε₁ first rises through zero at 0.71 eV, but with an ε₂ of 28 that is too damped to count as a plasmon. The lowest zero that is sharp, or has little loss, is the plasmon at 13.22 eV.", "Up to 8 eV, the mean ε₂ of the transitions between bands has local peaks of 37 at 1.0 eV and 9.8 at 5.6 eV. For light polarised along c, the ε₂ of the transitions between bands is already over 1 at 0.3 eV, the lowest energy that is looked at, so no onset is given. A clear window, in which it stays under 1 just above the plasmon, is looked for only where the plasmon lies under 5 eV.", "At 633 nm, by axis, ε is 0.77 + 21i across c and −2.2 + 18i along c.", "Between 0.5 and 5 eV, a small sphere of it in water absorbs with its most prominent peak at 3.52 eV, where its cross-section for each volume is 37 μm² per μm³ and ε is 0.54 + 7.5i for the polarisation that absorbs most. By 5 eV that cross-section has risen further, to 45. The sphere's plasmon needs ε₁ near −3.5 and a small ε₂.", "From 0.99 eV to 1.58 eV, ε₁ is negative for one polarisation and positive for another, and that is the widest of several such stretches. But to count as hyperbolic it has to be larger in size than ε₂ in both, and no such range is 0.05 eV wide. Within that stretch it comes nearest at 1.28 eV, where ε is 14 + 25i across c and −15 + 26i along c."]}, "run_times": {"this_property": ["r²SCAN single point with independent-particle optics (20 atoms, 224 k-points, 112-point k-mesh for the optics, 295 bands, k·p interpolation between the k-points): 3.4 min on 4 vCPUs (Intel Xeon)."]}}